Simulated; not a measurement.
{"formula": "Ni7As2Te", "space_group": "I4/mmm", "property": "orbital make-up of the electronic states", "method": {"name": "r²SCAN, with Löwdin's projections of the states", "program": "our DFT code", "known_error": "In our tests on 61 crystals, our DFT code and VASP agreed within 0.05 eV on a centre and 1 point on a share nine times in ten, but another choice of orbitals often changes a share by 10 to 60% of itself, and typically moves a centre by 0.1 eV, or by 0.3 for an early metal's d and 0.7 for a metal's p."}, "notes": ["Our DFT code projects the states on free atoms' orbitals, made orthogonal by Löwdin's method, and our own script averages over energy, so counts and shares are approximate.", "A shell's centre is the mean energy of the middle 80% of its filled states, over all its element's atoms, and its marks are the means around their 10% and 90% points. Its count includes its share of the bonds, so a formally empty shell has one too.", "Energies are from the Fermi level, and states are counted down to −12 eV, or −17 for As 4s, As 4p, Te 5s and Te 5p. A shell may have gaps between its marks, so its centre is a mean and needn't be a level. Weight in a distant band can pull a mark far out, and the centre too.", "Densities of states are of both spins, and are converged to about 5%, except beside narrow peaks and in dips. Those at the Fermi level are averaged over about 0.1 eV, so beside a steep edge they take in its tail.", "The rest of the states lies in shells that aren't named, such as most elements' outer s, or in no orbital, as between the atoms. Most metals' empty p shells aren't projected on, so their neighbours' counts and shares take in part of that weight.", "These states are calculated without spin–orbit coupling, which would split Te 5p."], "values": {"filled_shells": {"Ni 3d": {"electrons_per_atom": 8.9, "centre_eV": -2.05, "lower_mark_eV": -3.9, "upper_mark_eV": -0.8}, "As 4s": {"electrons_per_atom": 1.6, "centre_eV": -12.96, "lower_mark_eV": -13.7, "upper_mark_eV": -9.2}, "As 4p": {"electrons_per_atom": 3.9, "centre_eV": -5.37, "lower_mark_eV": -7.1, "upper_mark_eV": -2.5}, "Te 5s": {"electrons_per_atom": 1.7, "centre_eV": -13.71, "lower_mark_eV": -14.7, "upper_mark_eV": -8.2}, "Te 5p": {"electrons_per_atom": 4.2, "centre_eV": -6.21, "lower_mark_eV": -8.0, "upper_mark_eV": -3.1}}, "states_at_the_fermi_level_per_eV_per_atom": 0.65, "mean_states_per_eV_per_atom_in_ranges_from_the_fermi_level": {"−1.5 to 0 eV": 1.38, "−0.3 to 0 eV": 0.81, "0 to 0.3 eV": 0.64, "0 to 1.5 eV": 0.46}, "shares_at_the_fermi_level_percent": {"Ni 3d": 74, "As 4p": 11, "Te 5p": 5, "Te 5s": 1, "As 4s": 1, "the rest": 7}, "states_at_the_fermi_level_per_eV_per_atom_of_its_element": {"Ni 3d": 0.68, "As 4s": 0.035, "As 4p": 0.36, "Te 5s": 0.092, "Te 5p": 0.35}}, "structure": {"cell": {"a": 3.83, "c": 17.787}, "sites": [["Ni", "2a", 0, 0, 0], ["Ni", "4d", 0, 0.5, 0.25], ["Ni", "8g", 0, 0.5, 0.0995], ["As", "4e", 0, 0, 0.1733], ["Te", "2b", 0, 0, 0.5]], "relaxed_in": "r²SCAN", "starting_structure": "a calculated one from the Alexandria database"}, "ground_state": {"method": "r²SCAN", "program": "our DFT code", "energy_above_hull_meV_per_atom": 87, "magnetic_order": "none"}, "notes_on_the_results": {"notes": ["Within 1.5 eV of the Fermi level the density of states, per eV and atom and averaged over about 0.1 eV, is highest (3.42) at −1.40 eV. It stays above half of that from −2.12 to −1.12 eV, which reaches beyond those 1.5 eV. Within 1.5 eV of the Fermi level it is lowest (0.22) at the upper end of that range."]}, "run_times": {"this_property": ["Our DFT code, r²SCAN single point with density of states (10 atoms, 10×10×10 k-mesh, 18×18×18 k-mesh for the density of states): 55 s on 16 vCPUs (Intel Xeon)."]}}